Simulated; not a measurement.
{"formula": "HfRhIrIn", "space_group": "F-43m", "property": "Mössbauer parameters", "of": {"nucleus": "193Ir"}, "method": {"name": "r²SCAN", "program": "dft", "known_error": "In our tests its isomer shifts missed 7 measured ones by 0.12 mm/s on average, of a range of 2.5, but none was in an alloy."}, "notes": ["The parameters are for atoms at rest. They are calculated with harder PAW data than usual. Velocities are for the γ ray of 73 keV.", "The hyperfine field rests on the calculated magnetic order, leaves out its orbital and dipolar parts, which can be as large, and isn't given as a value. It has hardly been tested at this nucleus, and may be several times off.", "The isomer shift is against Ir metal, from the density at the nucleus by a straight line that is fitted to the measured shifts of 7 sites. So few sites make the known error itself unsure, and five of them are complex ions, which we calculated in salts of our own choice.", "The values leave out spin–orbit coupling."], "caution": "The crystal's structure or ground state is in some doubt; see the notes after the results.", "values": {"sites": {"Ir": {"isomer_shift_mm_per_s": 0.22, "quadrupole_splitting_mm_per_s": 0, "contact_hyperfine_field_T": null}}}, "structure": {"cell": {"a": 6.46}, "sites": [["Hf", "4a", 0, 0, 0], ["Rh", "4c", 0.25, 0.25, 0.25], ["Ir", "4d", 0.75, 0.75, 0.75], ["In", "4b", 0.5, 0.5, 0.5]], "relaxed_in": "r²SCAN", "starting_structure": "a calculated one from the Alexandria database"}, "ground_state": {"method": "r²SCAN", "program": "dft", "energy_above_hull_meV_per_atom": 38, "magnetic_order": "ferromagnetic", "kind_of_order_is_decided_in_this_method": false}, "notes_on_the_results": {"notes": ["At Ir the calculation gives a contact hyperfine field of +104.9 T, counted as positive along the crystal's net spin moment.", "By Löwdin's projections, Ir's d orbitals hold 8.10 electrons. These counts move charge from anions to cations, so they compare only between sites with like neighbours, and to about 0.03 electron.", "The remaining notes are on the crystal's structure and ground state.", "The crystal lies 38 meV per atom above another structure of this formula, one from OQMD in space group I-4m2.", "The magnetic order is undecided, since the lowest states are too close to rank with confidence. DFT often gives a metal weak moments that the real one lacks, so this one's may not be real."]}, "run_times": {"this_property": ["r²SCAN single point with electric field gradients (4 atoms, 25×25×25 k-mesh, spin-polarised, 800 eV cutoff): 4.1 min on 16 vCPUs (Intel Xeon).", "r²SCAN single point with electric field gradients (4 atoms, 18×18×18 k-mesh, spin-polarised, 800 eV cutoff): 7.5 min on 4 vCPUs (Intel Xeon).", "r²SCAN single point (4 atoms, 15×15×15 k-mesh, spin-polarised): 2.2 min on 4 vCPUs (Intel Xeon).", "Together these used 1.7 vCPU-hours."]}}